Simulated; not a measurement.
{"formula": "Y6Rh2Au", "space_group": "Immm", "property": "relaxed structure and formation energy", "method": {"name": "r²SCAN", "program": "dft", "known_error": "On alloys and other crystals with few anions or none in our tests, it missed measured formation enthalpies by 0.05 eV per atom and volumes by 1.5% on average. Its competing phases and elements may have used any of our builds. Put on one zero, their energies agreed within 0.13 meV per atom in nine of ten, but about one magnetic run in fifty ended in another state."}, "notes": ["A learned potential took the relaxation's first steps, and DFT finished it. No distortion of lower symmetry was looked for, except any that an order of spins or orbitals brings, so the crystal may be unstable against one.", "The values with spin–orbit coupling rest on a further run, with no atom moved and the spins started along c. All the others leave it out.", "The hull is built from a list of measured and predicted phases of these elements, in the same method. Most of those were relaxed by a learned potential and then loosely by DFT, which in a few left the potential's cell as it was.", "In our tests the cohesive energies of 22 transition metals missed by 0.4 eV per atom on average, and a compound carries its elements' errors in proportion.", "The states at the Fermi level are averaged over about 0.1 eV.", "A label such as Y1 counts that element's sites, in the structure's order.", "The formation energy is relative to hcp Y (ferromagnetic in r²SCAN, unlike the real metal; the moments lower that metal by about 40 meV per Y atom), fcc Rh and fcc Au.", "Our list of phases has no other structure of this formula, so none was compared."], "caution": "Some of these results are doubtful; see the notes after them.", "structure": {"cell": {"a": 9.333, "b": 9.607, "c": 10.144}, "sites": [["Y", "8l", 0, 0.3091, 0.2414], ["Y", "8m", 0.1914, 0, 0.1691], ["Y", "8n", 0.28, 0.3223, 0], ["Rh", "4g", 0, 0.1651, 0], ["Rh", "4i", 0, 0, 0.3709], ["Au", "2b", 0, 0.5, 0.5], ["Au", "2d", 0.5, 0, 0.5]], "relaxed_in": "r²SCAN", "before_relaxation": {"source": "a calculated one from the Alexandria database", "space_group": "Immm", "cell": {"a": 9.391, "b": 9.522, "c": 10.253}, "sites": [["Y", "8l", 0, 0.3077, 0.2416], ["Y", "8m", 0.1937, 0, 0.1699], ["Y", "8n", 0.2802, 0.3213, 0], ["Rh", "4g", 0, 0.1652, 0], ["Rh", "4i", 0, 0, 0.3697], ["Au", "2b", 0, 0.5, 0.5], ["Au", "2d", 0.5, 0, 0.5]]}}, "values": {"formation_energy_eV_per_atom": -0.633, "energy_above_hull_meV_per_atom": 48, "cohesive_energy_eV_per_atom": 4.97, "band_gap_eV": 0.0, "states_at_fermi_level_per_eV_per_atom": 0.94, "unenhanced_sommerfeld_coefficient_mJ_per_K2_per_mol_of_atoms": 2.23, "density_g_per_cm3": 6.84, "volume_Å3_per_atom": 25.27, "magnetic_order": "ferromagnetic", "kind_of_order_is_decided_in_this_method": false, "net_moment_μB_per_formula_unit": 0.39, "formation_energy_with_spin_orbit_eV_per_atom": -0.64, "band_gap_with_spin_orbit_eV": 0.0, "states_at_fermi_level_with_spin_orbit_per_eV_per_atom": 0.94, "dimensions_of_bonding": 3, "is_polar": false, "nearest_neighbours_Å": {"Rh–Rh": 2.62, "Y–Rh": 2.72, "Y–Au": 3.06}, "neighbours": {"Y1": "2 Rh at 2.81 and 3.25 Å, 2 Au at 3.06 and 3.20 Å and 9 Y at 3.53 to 3.67 Å", "Y2": "3 Rh (1 at 2.72 and 2 at 2.94 Å), 1 Au at 3.35 Å and 10 Y at 3.43 to 3.77 Å", "Y3": "3 Rh (2 at 2.97 and 1 at 3.02 Å), 2 Au at 3.12 and 3.72 Å and 9 Y at 3.41 to 3.77 Å", "Rh1": "8 Y (2 at 2.81, 4 at 2.94 and 2 at 3.02 Å), 1 Rh at 3.17 Å and 1 Au at 3.22 Å", "Rh2": "1 Rh at 2.62 Å and 8 Y (2 at 2.72, 4 at 2.97 and 2 at 3.25 Å)", "Au1": "12 Y (4 at 3.20, 4 at 3.35 and 4 at 3.72 Å) [icosahedron]", "Au2": "8 Y (4 at 3.06 and 4 at 3.12 Å) and 2 Rh at 3.22 Å"}, "lowest_mixture_of_other_formulas": [{"formula": "Y5Rh3", "space_group": "P4/ncc", "share_of_atoms": 0.356, "formation_energy_eV_per_atom": -0.737, "structure_is_by_analogy": true}, {"formula": "Y2Au", "space_group": "Pnma", "share_of_atoms": 0.333, "formation_energy_eV_per_atom": -0.709, "structure_is_from": "the Materials Project"}, {"formula": "Y5Rh2", "space_group": "C2/c", "share_of_atoms": 0.311, "formation_energy_eV_per_atom": -0.586, "structure_is_by_analogy": true}], "energy_above_that_mixture_meV_per_atom": 48}, "notes_on_the_results": {"notes": ["Its moments are too faint for the states to be ranked, so the kind of order isn't decided.", "DFT often gives a metal weak moments that the real one lacks, so this one's may not be real."]}, "run_times": {"relaxation_and_ground_state": ["The learned potential PET-MAD, first guess at the structure, which DFT may not use (18 atoms): 21 s on 4 vCPUs (Intel Xeon).", "r²SCAN single point, 2 runs (18 atoms): 43 s (72 k-points, light settings) and 55 s (3×3×3 k-mesh, spin-polarised) on 4 vCPUs (Intel Xeon).", "r²SCAN single point, 11 runs (18 atoms, spin-polarised): from 10 s (72 k-points, light settings) to 82 s (192 k-points) on 16 vCPUs, summing to 5.1 min.", "r²SCAN relaxation (18 atoms, 96 k-points, spin-polarised, 5 steps): 35 s on 16 vCPUs (AMD EPYC).", "r²SCAN single point with band energies (18 atoms, 192 k-points, bands at 107 k-points, spin-polarised): 36 s on 16 vCPUs (AMD EPYC).", "r²SCAN single point with density of states (18 atoms, 45 k-points, 360-point k-mesh for the density of states, spin-polarised): 78 s on 16 vCPUs (Intel Xeon).", "r²SCAN+SOC single point with density of states (18 atoms, 45 k-points, 360-point k-mesh for the density of states): 1.7 min on 16 vCPUs (AMD EPYC).", "Together these used 2.6 vCPU-hours."]}}